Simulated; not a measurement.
{"formula": "FeCo7Ni2", "space_group": "P-1", "property": "electric field gradients and quadrupole couplings", "method": {"name": "r²SCAN", "program": "our DFT code", "known_error": "In our tests on 74 crystals, none a known magnet or with a U, 83 quadrupole couplings lay typically 10% from the measured ones, but small ones can be far off, and in four salts with nearly degenerate d orbitals Fe's Mössbauer splittings were mostly 1.6 to 3 times too large."}, "notes": ["The gradients are for atoms at rest. Vzz is the tensor's principal value of largest size. A coupling is the size of eQVzz/h, for the isotope's tabulated quadrupole moment Q (Stone, IAEA, INDC(NDS)-0833, 2021). A site's number counts its element's sites in the structure's order.", "The gradient at Ni is less sure than the known error says. In our repeats of gradients over 0.3 × 10²¹ V/m² that passed our other checks, our DFT code's and VASP's sizes differed by over a quarter at 17 of 48 sites of Ni and 12 of 44 of Ir, against 4% of all others.", "The gradients are those of the magnetic state, whose order, uneven filling of the orbitals or slight distortion can give a site a gradient or an asymmetry that the structure's symmetry forbids. Where it makes a site's atoms differ, the largest is given. An NQR line leaves out the hyperfine field of that order, which would split it.", "The remaining notes are on the crystal's structure and ground state.", "r²SCAN puts the magnetic metals Cr, Fe and Co too low in energy beside many of their compounds, so one that has been made can seem unstable, most of all where that element is among its competing phases.", "r²SCAN can give a metal moments that are too large, or that the real one lacks, and can choose the wrong order."], "caution": "Some of these results are doubtful; see the notes after them.", "values": {"sites": {"Fe": {"Vzz_1e21_V_per_m2": 1.47, "asymmetry": 0.77}, "Co1": {"Vzz_1e21_V_per_m2": 1.09, "asymmetry": 0.8, "Vzz_axis": "at 76° to its shortest bond (to Co)", "isotope": "59Co", "quadrupole_coupling_size_MHz": 11.1, "highest_NQR_line_MHz": 2.22}, "Co2": {"Vzz_1e21_V_per_m2": -0.95, "asymmetry": 0.6, "Vzz_axis": "at 43° to its shortest bond (to Co)", "isotope": "59Co", "quadrupole_coupling_size_MHz": 9.62, "highest_NQR_line_MHz": 1.98}, "Co3": {"Vzz_1e21_V_per_m2": -0.45, "asymmetry": 0.77, "Vzz_axis": "at 40° to its shortest bond (to Co)", "isotope": "59Co", "quadrupole_coupling_size_MHz": 4.54, "highest_NQR_line_MHz": 0.911}, "Co4": {"Vzz_1e21_V_per_m2": 0.95, "asymmetry": 0.98, "isotope": "59Co", "quadrupole_coupling_size_MHz": 9.62, "highest_NQR_line_MHz": 1.85}, "Ni": {"Vzz_1e21_V_per_m2": -1.24, "asymmetry": 0.28, "isotope": "61Ni", "quadrupole_coupling_size_MHz": 4.84, "highest_NQR_line_MHz": 2.45}}}, "structure": {"cell": {"a": 4.314, "b": 4.295, "c": 6.558, "alpha": 109.31, "beta": 102.88, "gamma": 99.27}, "sites": [["Fe", "1a", 0, 0, 0], ["Co", "1f", 0.5, 0, 0.5], ["Co", "2i", 0.1012, 0.2049, 0.6981], ["Co", "2i", 0.2022, 0.4029, 0.4046], ["Co", "2i", 0.3075, 0.6032, 0.102], ["Ni", "2i", 0.3984, 0.8008, 0.7996]], "relaxed_in": "r²SCAN", "starting_structure": "a calculated one from the Alexandria database"}, "ground_state": {"method": "r²SCAN", "program": "our DFT code", "energy_above_hull_meV_per_atom": 59, "magnetic_order": "ferromagnetic"}, "notes_on_the_results": {"notes": ["By Löwdin's projections, Co1's d orbitals hold 7.76 electrons, and dxy + dx²−y² − (dxz + dyz)/2 − dz² is +0.04, with z along the axis of Vzz; Co2's d orbitals hold 7.77 electrons, and dxy + dx²−y² − (dxz + dyz)/2 − dz² is −0.04, with z along the axis of Vzz; Co4's d orbitals hold 7.76 electrons, and dxy + dx²−y² − (dxz + dyz)/2 − dz² is +0.03, with z along the axis of Vzz. These counts move charge from anions to cations, so they compare only between sites with like neighbours, and to about 0.03 electron. A positive imbalance makes Vzz more positive, but uneven p orbitals, which aren't counted, often outweigh it.", "At Fe and Ni, a coarser mesh of k-points may change the gradient by up to a quarter, or by 0.04 × 10²¹ V/m² where it is small.", "Where the asymmetry is near 1, Vzz's sign and axis say little."]}, "run_times": {"this_property": ["Our DFT code, r²SCAN single point with electric field gradients (10 atoms, 4,224 k-points, spin-polarised): 7.7 min on 32 vCPUs (AMD EPYC).", "Our DFT code, r²SCAN single point with electric field gradients (10 atoms, 1,824 k-points, spin-polarised): 4.5 min on 16 vCPUs (AMD EPYC).", "Our DFT code, r²SCAN single point (10 atoms, 960 k-points, spin-polarised): 3.4 min on 16 vCPUs (AMD EPYC).", "Together these used 6.2 vCPU-hours."]}}